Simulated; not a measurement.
{"step": "CCO* → C2* + O*", "covered_by": "O*, 21 in the cell, or 18.9 a nm²", "face": "Mo(321)", "about": "Part of a network of reactions for the thermal atomic layer deposition of Mo on itself. The slab was cut from the crystal at rev-vdW-DF2's lattice (a = 3.149 Å), and is 8.2 Å thick, with its lowest 45% of atoms held. It has narrow (110) terraces, between close-packed steps. In rev-vdW-DF2's tests of this slab with Cl, CO and an adatom, a finer k-mesh than the energies' moved an energy of adsorption by up to 0.02 eV (0.9%), a wider cell (where the site was the same) by 0.010 eV (0.5%), and more held layers by 0.007 eV (0.4%), where the percentages are of those energies' mean size.", "method": "Plane-wave PAW DFT in our DFT code. rev-vdW-DF2 made the structures and vibrations, from starts that learned potentials proposed, and r²SCAN+rVV10, optB88-vdW and RPBE are single points on those structures. optB88-vdW is close kin to rev-vdW-DF2, so their agreement shows little. RPBE has no dispersion, so it binds large fragments too weakly, to the slab and to each other. A star marks what is adsorbed. Energies are electronic, with no zero-point energy unless they say so. PET-MAD ran with D3 dispersion. The slab is Mo66, with its lowest 30 atoms held, in a cell of 1.11 nm² by 25 Å, with a dipole correction. Its k-mesh is 2×2 shifted for structures and 3×3 for energies, which are extrapolated from a Gaussian smearing of 0.2 eV. Each energy had a search for lower electronic states. rev-vdW-DF2's also tested for a magnet, and the other methods have spin only where it found one. In a bond or a structure the slab's atoms are marked (s) and the layer's (l), and z is from the slab's highest atom under the layer alone. Atoms count as bonded within 1.22 times the sum of their covalent radii plus 0.1 Å, and hollows of different stacking aren't told apart. Wavenumbers are with the slab held still, so by the reduced mass the stretch of a bond to one of its atoms is too low, by up to about half where that atom is much the lighter. The layer is held still too, so the stretch of a heavy atom's bond to one of its light atoms can be several times too low. The layer's copies are spectators, and whatever the equation names is added to them. Every structure has that same count, which stay whole on the slab but are arranged anew, and its energy is taken against the layer alone, as its own search arranged it, which needn't be the lowest way. What is added can squeeze the spectators into the rest of a small cell, which can cost more than on a wide face at this coverage. Only a metal atom that is added, bare or in a complex, may bond to spectators, and not if one of its ligands is their like. Any other bond to one counts as another species, and so as another step. Whether such a layer would form, or last at a process's temperature, isn't tested here. Each reactant and product is at its lowest found, in a cell of its own with the whole layer.", "the_layer_alone_in_rev-vdW-DF2": {"copies_by_their_bonds": {"O to 3 Mo": 8, "O to 2 Mo": 6, "O to 4 Mo": 4, "O to 6 Mo": 2, "O to 5 Mo": 1}, "copies_under_a_slab_atom": 5, "it_rebuilds_the_face": "It moves atoms of the slab by up to about 1.4 Å."}, "search": "The learned potential PET-MAD began 18 scans and 40 guesses with the bonds half made, tried tops in 96 further arrangements of the spectators, and refined the lowest. DFT tried 1 of its lowest paths, and a lower one may exist. Moves between sites, of the spectators too, are taken to be faster than the step.", "known_errors": ["Against 15 barriers of small molecules on Ru, Rh, Ir and NiAl, derived from measurements (three are those of functionals that match molecular beams, one of them RPBE), the mean absolute error was 0.41 eV (46% of the mean size) in rev-vdW-DF2, 0.50 (55%) in r²SCAN+rVV10, 0.35 (39%) in optB88-vdW and 0.16 (18%) in RPBE. On average rev-vdW-DF2 put the 7 from the gas 0.56 eV (77%) too low, the 5 splittings on the surface 0.29 eV (31%) too low and the 3 recombinations 0.28 eV (22%) too high. In rev-vdW-DF2, 29 differences between them of over 0.2 eV (0.87 on average) were 58% off, and 86% had the right sign. So rev-vdW-DF2 missed our pass mark (0.2 eV and 25%, with differences under 50% off and 85% right in sign). RPBE met it. Trends between faces are barely tested. No measured case had a halogen, a precursor or a large ligand, or was on Mo or a silicide.", "No measured case had B, Si, P, a bare cluster or a C–C scission, and the error in an energy of formation grows with each atom.", "That check is of clean faces. Among spectators only two values were checked, water's binding among O on Ru and CO's barrier to burning among O on Rh (with 0.44 of a layer, against the measured 0.5), and the mean absolute error was 0.18 eV (20% of the mean size) in rev-vdW-DF2, 0.33 (37%) in r²SCAN+rVV10, 0.18 (21%) in optB88-vdW and 0.27 (30%) in RPBE. These are too few for a pass.", "A lower arrangement may exist. A fragment that is no step's reactant has seldom had such a start.", "Of 161 random states and tops on covered faces, a search twice as long from another seed found one lower by over 0.1 eV for 29 (18%), by 1.12 eV at most, and only a higher one for 25. It found one for 1 of the 2 that had none.", "In 14 random cases with no spin in the narrower cells, VASP's r²SCAN+rVV10 gave the saddles' heights over their two ends within 0.008 eV of this program's on average (1.0% of their mean size), and 0.04 eV at worst."], "outcome": "The top is a saddle that was converged on DFT's forces, with a negative curvature along its mode. DFT relaxations from its two sides gave the structures before and after it. Those could stop at 0.05 eV/Å, so either may be a shelf and no true minimum.", "top_above_the_reactants_eV": {"covered": {"r²SCAN+rVV10": 3.39, "optB88-vdW": 3.5, "RPBE": 4.2}, "clean": {"rev-vdW-DF2": 0.27, "r²SCAN+rVV10": 0.3, "optB88-vdW": 0.26, "RPBE": 0.29}}, "top_above_the_products_eV": {"covered": {"r²SCAN+rVV10": 2.52, "optB88-vdW": 2.67, "RPBE": 2.92}, "clean": {"rev-vdW-DF2": 1.89, "r²SCAN+rVV10": 2.08, "optB88-vdW": 1.9, "RPBE": 1.85}}, "reaction_energy_eV": {"covered": {"rev-vdW-DF2": 0.89, "r²SCAN+rVV10": 0.88, "optB88-vdW": 0.83, "RPBE": 1.27, "range": "0.44 eV, 45% of their mean size (0.06 eV without RPBE)", "signs": "agree"}, "clean": {"rev-vdW-DF2": -1.62, "r²SCAN+rVV10": -1.78, "optB88-vdW": -1.64, "RPBE": -1.56}}, "rise_of_the_top_from_the_clean_face_eV": {"r²SCAN+rVV10": 6.51, "optB88-vdW": 6.48, "RPBE": 7.5, "signs": "agree"}, "rates": {"about": "By transition-state theory, at kT/h over the highest in free energy of the top and the two sides, with no tunnelling, diffusion or count of equivalent paths. Where two fragments meet, a constant is per site, and is to be multiplied by both coverages. The adsorbate's atoms vibrate harmonically on a rigid slab, with imaginary modes and those under 50 cm⁻¹ raised to that, which understates the entropy of what is loosely bound. They leave out the layer's own vibrations and the entropy of its arrangements.", "°C": [200, 300, 400], "forward": {"rev-vdW-DF2_zero_point_change_to_the_top_eV": -0.05, "rev-vdW-DF2_prefactor_over_the_top_at_300_°C_per_s": "4.5e+11", "log10_rate_constant_per_s": {"rev-vdW-DF2": [-24.4, -18.1, -13.7], "r²SCAN+rVV10": [-23.9, -17.7, -13.4], "optB88-vdW": [-25.1, -18.7, -14.2], "RPBE": [-32.5, -24.8, -19.4], "range": [8.6, 7.1, 6.0], "range_without_RPBE": [1.2, 1.0, 0.8]}}, "backward": {"rev-vdW-DF2_zero_point_change_to_the_top_eV": -0.02, "rev-vdW-DF2_prefactor_over_the_top_at_300_°C_per_s": "9.0e+12", "log10_rate_constant_per_s": {"rev-vdW-DF2": [-14.0, -9.2, -5.9], "r²SCAN+rVV10": [-13.7, -9.0, -5.7], "optB88-vdW": [-15.3, -10.3, -6.8], "RPBE": [-18.0, -12.6, -8.7], "range": [4.3, 3.6, 3.0], "range_without_RPBE": [1.6, 1.3, 1.1]}}}, "in_rev-vdW-DF2": {"apart": {"CCO*": "C to 3 Mo", "C2*": "C to 3 Mo (×2)", "O*": "O to 3 Mo"}, "along_the_path": {"before": {"eV_against_the_top_on_the_structures_mesh": -0.28, "parting_C2–O3_Å": 1.35, "bonded": "C to 3 Mo; C to 2 Mo; O to 2 Mo"}, "top": {"eV_against_the_top_on_the_structures_mesh": 0.0, "parting_C2–O3_Å": 1.69, "bonded": "C to 3 Mo; C to 2 Mo; O to 2 Mo"}, "after": {"eV_against_the_top_on_the_structures_mesh": -1.56, "parting_C2–O3_Å": 2.92, "bonded": "C to 3 Mo; C to 4 Mo; O to 2 Mo"}}, "at_the_top": {"bonds_to_the_slab_Å": {"C1–Mo(s)": [2.02, 2.1, 2.19], "C2–Mo(s)": [1.97, 2.27], "O3–Mo(s)": [1.94, 2.13]}, "own_bonds_Å": {"C1–C2": 1.34, "C2–O3": 1.69}, "bader_charge_e": -1.73, "bader_charges_e": {"C1": -0.64, "C2": -0.26, "O3": -0.83}, "work_function_eV": {"the_layer_alone": 6.28, "with_it": 6.1}, "wavenumbers_cm-1": "497i 278 394 437 483 496 574 707 1479", "to_the_nearest_spectators_Å": ["C1–O(l) 2.54", "C2–O(l) 2.63", "O3–O(l) 2.68"], "structure_Å": "C1 0.00 0.00 -0.72; C2 -0.53 -1.19 -0.41; O3 -1.84 -1.43 0.63; Mo(s) -0.79 -0.76 -2.62; Mo(s) 0.06 1.89 -1.42; Mo(s) 1.85 0.06 -1.71; Mo(s) -1.30 -2.96 -0.76; Mo(s) -3.58 -1.30 -0.21; O(l) 1.76 1.76 -0.21; O(l) -2.66 -0.51 -1.78; O(l) -4.09 -0.14 1.31"}}, "doubts": ["Some of these results are doubtful; see the notes after them."], "notes_on_the_results": {"doubts": ["CCO*, with the layer, moves an atom of the slab by about 1.92 Å, so it doesn't simply lie on the face as that was cut.", "In rev-vdW-DF2 3 of 5 starts of CCO* didn't stay as they were. The lowest of those moved an atom of the surface by 2.1 Å, 0.13 eV above the given state.", "C2*, with the layer, moves an atom of the slab by about 1.57 Å, so it doesn't simply lie on the face as that was cut.", "In rev-vdW-DF2 1 of 4 starts of C2* didn't stay as they were. The lowest of those moved an atom of the surface by 2.0 Å, 0.74 eV below the given state, which may be short-lived.", "O*, with the layer, moves an atom of the slab by about 1.32 Å, so it doesn't simply lie on the face as that was cut.", "In rev-vdW-DF2 4 of 5 starts of O* didn't stay as they were. The lowest of those moved an atom of the surface by 2.1 Å, 0.28 eV below the given state, which may be short-lived.", "The top, with the layer, moves an atom of the slab by about 1.76 Å, so it doesn't simply lie on the face as that was cut."]}, "run_times": ["a search for a fragment's layers with the learned potential PET-MAD (92 atoms): 1,956 s on 16 vCPUs (AMD EPYC).", "anneals by molecular dynamics, and relaxations with a learned potential, and not DFT (87 atoms): 154 s on one shared H100.", "relaxations with a learned potential, and not DFT (87 atoms): 3 s on one shared H100.", "rev-vdW-DF2 relaxation of a slab in our DFT code, 5 runs (87 atoms): 133 to 400 s each on 16 vCPUs (AMD EPYC, Intel Xeon).", "rev-vdW-DF2 single point on a slab in our DFT code, with a search for lower electronic states, 3 runs (87 to 90 atoms): 32 to 548 s each on 16 vCPUs (AMD EPYC, Intel Xeon).", "a search for a fragment's poses with the learned potential PET-MAD (69 atoms): 421 s on 16 vCPUs (Intel Xeon).", "a search for a step's saddles with the learned potential PET-MAD, 2 runs (69 to 90 atoms): 412 to 1,278 s each on 16 vCPUs (AMD EPYC, Intel Xeon).", "a search for a fragment's poses among spectators with the learned potential PET-MAD (90 atoms): 708 s on 16 vCPUs (Intel Xeon).", "rev-vdW-DF2 search for a saddle and its ends in our DFT code, with the learned potential PET-MAD choosing the steps (90 atoms): 1,945 s on 16 vCPUs (Intel Xeon).", "r²SCAN+rVV10 single point on a slab in our DFT code, with a search for lower electronic states, 2 runs (87 to 90 atoms): 253 s each on 16 vCPUs (AMD EPYC).", "optB88-vdW single point on a slab in our DFT code, with a search for lower electronic states, 2 runs (87 to 90 atoms): 89 to 104 s each on 16 vCPUs (AMD EPYC).", "RPBE single point on a slab in our DFT code, with a search for lower electronic states, 2 runs (87 to 90 atoms): 71 to 75 s each on 16 vCPUs (AMD EPYC).", "rev-vdW-DF2 force constants of an adsorbate by finite differences in our DFT code (90 atoms): 914 s on 16 vCPUs (Intel Xeon)."]}